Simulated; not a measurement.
{"material": "amorphous Mg₀.₉Sc₀.₁O₁.₀₅ on GaN", "family": "amorphous insulators on GaN and silicon carbide", "design": {"channel": "GaN", "host": "Mg", "guest": "Sc", "share": 0.1, "nitrogen": 0}, "what": "one cell of amorphous Mg₀.₉Sc₀.₁O₁.₀₅", "formula": "Mg56Sc6O65", "method": "Quenched from the melt with the learned potential PET-MAD, which also gave the vibrations, and relaxed with its cell in r²SCAN (our DFT code). The gap with vibrations is from one snapshot, so its difference from the gap at rest is noisy. A gap is at Γ. It passes over one filled level for every 20 anions, and up to as many empty ones that are spread over fewer than ten atoms. The optical permittivity is from r²SCAN in VASP.", "check_against_measurements": {"summary": "Barriers for holes were compared with 18 photoemission values from three groups, mostly of simple oxides on GaN. A change of insulator within one group's values was 0.63 eV off, against 1.03 eV for predicting no change, but among the metal oxides alone it was hardly better than predicting no change. Barriers for electrons failed the same check (1.6 eV off, no better than no change), and oxynitrides, the interface's own dipole and the other properties are unchecked.", "properties": {"barrier for holes": {"bar": "missed, with an error in a change of 0.63 eV, where 0.5 was allowed and predicting no change gives 1.03", "least_change_taken_as_resolved": "0.65 eV"}}, "failed": {"barrier for electrons": "an error in a change of 1.63 eV, against a bar of 0.50 and 1.60 for predicting no change"}}, "known_limit": "Against 12 measured cases on GaN and SiC, ten of this method's conduction edges were within about 0.8 eV, as often high as low. MgO's was about 3 eV too low, and that of an oxide of Al and Ti 1.5 eV too high. So a change in the barrier for electrons between insulators was no better than predicting none.", "caveats": ["By our own rule, a cell is partly crystallised if its cations' strongest Bragg peak is over half a perfect crystal's. Glassy ones have 0.15 to 0.4 of it, and some lie between.", "The hybrid's gaps of these glasses can miss those of real films by about 2 eV either way. Silica's is 9.9 eV against a measured 8.9 (Afanas'ev and Stesmans, 2000), and MgO's barriers on GaN are 2.3 eV for holes and 0.1 for electrons, against a measured 1.2 and 2.8 (Supardan and colleagues, 2019)."], "quench_ps": 13.8, "partly_crystallised": true, "density_g_cm3": 2.908, "optical_permittivity_zz": 2.948, "gap_ev": {"r2scan": 3.397, "hse06": 4.361, "dielectric_dependent_pbe0": 5.912, "dielectric_dependent_pbe0_with_vibrations": 5.598}, "cations": {"Mg": {"anions_around": 4.375, "median_bond_angstrom": 2.002}, "Sc": {"anions_around": 5.5, "median_bond_angstrom": 2.102}}, "largest_force_left_ev_angstrom": 0.046, "structure_from_learned_potential": {"lattice_angstrom": [[11.515, 0.0, 0.0], [0.0, 11.515, 0.0], [0.0, 0.0, 11.515]], "sites_fractional": [["Mg", 0.9564, 0.3456, 0.215], ["O", 0.4733, 0.9637, 0.1253], ["Mg", 0.2442, 0.5917, 0.5637], ["O", 0.852, 0.5777, 0.4499], ["Mg", 0.7102, 0.2649, 0.2285], ["Mg", 0.5749, 0.275, 0.4687], ["Mg", 0.9637, 0.609, 0.3338], ["Mg", 0.625, 0.5132, 0.1058], ["Mg", 0.6476, 0.7684, 0.4811], ["O", 0.796, 0.4104, 0.8064], ["O", 0.2855, 0.2728, 0.8107], ["O", 0.0294, 0.8264, 0.8091], ["Mg", 0.0261, 0.9943, 0.8245], ["Mg", 0.2684, 0.0981, 0.7956], ["O", 0.1671, 0.8369, 0.3067], ["Mg", 0.2618, 0.0926, 0.5552], ["O", 0.4748, 0.5131, 0.1792], ["Mg", 0.2754, 0.7641, 0.1911], ["O", 0.2706, 0.7575, 0.7958], ["Mg", 0.7686, 0.0683, 0.8171], ["O", 0.461, 0.3546, 0.5658], ["O", 0.3717, 0.7512, 0.0456], ["O", 0.1283, 0.5821, 0.9307], ["Mg", 0.2622, 0.8335, 0.9436], ["O", 0.938, 0.6031, 0.7051], ["O", 0.815, 0.1151, 0.2342], ["Mg", 0.8065, 0.58, 0.8196], ["O", 0.8929, 0.9926, 0.7164], ["O", 0.2616, 0.7648, 0.5601], ["O", 0.999, 0.5076, 0.1982], ["O", 0.1961, 0.3752, 0.3448], ["Mg", 0.3306, 0.347, 0.4522], ["Mg", 0.4112, 0.3604, 0.7268], ["O", 0.9015, 0.288, 0.0552], ["Sc", 0.8983, 0.104, 0.0797], ["O", 0.3901, 0.0764, 0.6774], ["Mg", 0.3784, 0.8299, 0.4525], ["Mg", 0.1435, 0.0123, 0.0636], ["O", 0.6002, 0.3606, 0.3241], ["O", 0.3797, 0.5016, 0.925], ["O", 0.5239, 0.7735, 0.8357], ["O", 0.1874, 0.5028, 0.6942], ["Mg", 0.5022, 0.0071, 0.5716], ["O", 0.5483, 0.2953, 0.8019], ["Mg", 0.2981, 0.3521, 0.9608], ["Mg", 0.2103, 0.5357, 0.3327], ["O", 0.6573, 0.5653, 0.9442], ["Sc", 0.705, 0.0372, 0.3481], ["Mg", 0.7247, 0.7271, 0.9605], ["O", 0.7547, 0.8515, 0.5835], ["Mg", 0.4092, 0.756, 0.6984], ["O", 0.1086, 0.0718, 0.4446], ["Mg", 0.0977, 0.274, 0.4426], ["O", 0.9147, 0.7364, 0.2294], ["Mg", 0.1653, 0.3303, 0.6951], ["Mg", 0.0367, 0.8396, 0.1944], ["Mg", 0.3685, 0.5847, 0.0743], ["Sc", 0.2252, 0.2604, 0.2142], ["O", 0.7612, 0.7484, 0.7967], ["O", 0.2613, 0.0809, 0.1842], ["O", 0.0576, 0.2249, 0.2731], ["O", 0.1296, 0.8287, 0.053], ["O", 0.1445, 0.0239, 0.6931], ["Mg", 0.2073, 0.0005, 0.326], ["Mg", 0.6221, 0.0477, 0.0771], ["O", 0.3806, 0.2479, 0.3192], ["O", 0.0348, 0.1004, 0.9565], ["Mg", 0.518, 0.121, 0.7836], ["Mg", 0.9075, 0.3122, 0.7192], ["O", 0.3591, 0.0021, 0.4259], ["O", 0.0115, 0.0025, 0.1805], ["O", 0.4137, 0.7581, 0.3035], ["Mg", 0.4929, 0.521, 0.5496], ["Mg", 0.5159, 0.5953, 0.8537], ["Sc", 0.7229, 0.4832, 0.3866], ["Mg", 0.5315, 0.8413, 0.2203], ["Mg", 0.5031, 0.8397, 0.9926], ["Mg", 0.7471, 0.753, 0.2293], ["O", 0.35, 0.5333, 0.4416], ["O", 0.5935, 0.6074, 0.4422], ["O", 0.0249, 0.8444, 0.5664], ["O", 0.645, 0.7989, 0.0913], ["Mg", 0.1251, 0.5135, 0.0867], ["O", 0.6321, 0.0124, 0.7242], ["O", 0.2364, 0.5977, 0.1809], ["Mg", 0.0468, 0.2721, 0.9611], ["Mg", 0.6811, 0.3303, 0.7038], ["O", 0.5959, 0.1199, 0.2389], ["Mg", 0.3804, 0.085, 0.0444], ["Mg", 0.0493, 0.514, 0.7985], ["O", 0.788, 0.1954, 0.6963], ["O", 0.8319, 0.3416, 0.3288], ["Sc", 0.0035, 0.0132, 0.5727], ["Mg", 0.8799, 0.5974, 0.127], ["O", 0.8833, 0.6472, 0.9713], ["O", 0.6638, 0.8628, 0.3317], ["O", 0.7356, 0.5787, 0.2145], ["O", 0.4333, 0.5768, 0.6998], ["O", 0.7054, 0.3694, 0.5394], ["O", 0.5073, 0.8326, 0.5745], ["O", 0.1625, 0.3464, 0.0635], ["O", 0.8647, 0.0867, 0.4676], ["O", 0.3936, 0.2676, 0.0738], ["Mg", 0.159, 0.8333, 0.6924], ["Mg", 0.6384, 0.8412, 0.721], ["Mg", 0.4652, 0.5971, 0.3261], ["O", 0.9804, 0.3428, 0.5611], ["Mg", 0.967, 0.0924, 0.3211], ["O", 0.2246, 0.258, 0.5563], ["Sc", 0.8914, 0.791, 0.6878], ["O", 0.6188, 0.1027, 0.4874], ["O", 0.0989, 0.6039, 0.4467], ["O", 0.2696, 0.0065, 0.9389], ["O", 0.5242, 0.1053, 0.9495], ["O", 0.6493, 0.3399, 0.0767], ["Mg", 0.4774, 0.342, 0.2113], ["Mg", 0.4297, 0.0885, 0.2836], ["O", 0.0405, 0.3428, 0.8113], ["Mg", 0.1246, 0.7726, 0.4549], ["Mg", 0.7765, 0.3673, 0.9673], ["Mg", 0.0345, 0.7265, 0.9428], ["Mg", 0.5331, 0.2737, 0.9708], ["Mg", 0.7528, 0.0419, 0.6005], ["Mg", 0.9691, 0.5239, 0.5555], ["Mg", 0.8381, 0.2723, 0.4876], ["Mg", 0.2691, 0.5883, 0.8233], ["O", 0.7694, 0.0503, 0.9842]]}, "structure_after_r2scan": {"lattice_angstrom": [[11.85, -0.12, 0.104], [-0.12, 11.261, 0.037], [0.104, 0.037, 11.43]], "sites_fractional": [["Mg", 0.9476, 0.3503, 0.2201], ["O", 0.3965, 0.9673, 0.2174], ["Mg", 0.2756, 0.594, 0.5828], ["O", 0.8591, 0.5695, 0.4377], ["Mg", 0.7011, 0.2598, 0.2248], ["Mg", 0.5827, 0.2778, 0.4689], ["Mg", 0.9722, 0.617, 0.3274], ["Mg", 0.6255, 0.5042, 0.0925], ["Mg", 0.64, 0.7683, 0.4744], ["O", 0.7845, 0.3945, 0.8149], ["O", 0.274, 0.27, 0.8203], ["O", 0.017, 0.8199, 0.8023], ["Mg", 0.0186, 0.9915, 0.8138], ["Mg", 0.2555, 0.0928, 0.8104], ["O", 0.1732, 0.8474, 0.3074], ["Mg", 0.2531, 0.0869, 0.5636], ["O", 0.4786, 0.5105, 0.1758], ["Mg", 0.2964, 0.7839, 0.2082], ["O", 0.2662, 0.7651, 0.8027], ["Mg", 0.7732, 0.0807, 0.7943], ["O", 0.4644, 0.34, 0.5674], ["O", 0.3918, 0.7748, 0.0588], ["O", 0.1132, 0.5871, 0.9328], ["Mg", 0.2674, 0.8317, 0.9559], ["O", 0.9231, 0.594, 0.701], ["O", 0.8064, 0.0996, 0.2071], ["Mg", 0.7916, 0.5715, 0.8274], ["O", 0.8919, 0.9932, 0.7061], ["O", 0.2644, 0.7707, 0.5639], ["O", 0.9972, 0.5123, 0.192], ["O", 0.2015, 0.378, 0.3545], ["Mg", 0.3335, 0.3425, 0.4533], ["Mg", 0.4049, 0.2652, 0.7072], ["O", 0.924, 0.2892, 0.0565], ["Sc", 0.9117, 0.1104, 0.067], ["O", 0.3907, 0.0837, 0.696], ["Mg", 0.3847, 0.833, 0.4573], ["Mg", 0.1398, 0.0125, 0.054], ["O", 0.5945, 0.3569, 0.3193], ["O", 0.3687, 0.523, 0.9321], ["O", 0.5162, 0.7908, 0.8265], ["O", 0.1777, 0.5168, 0.6968], ["Mg", 0.4986, 0.0157, 0.5761], ["O", 0.5464, 0.2527, 0.8062], ["Mg", 0.3167, 0.3562, 0.963], ["Mg", 0.2214, 0.5429, 0.3414], ["O", 0.6366, 0.5815, 0.9368], ["Sc", 0.7131, 0.0305, 0.3409], ["Mg", 0.717, 0.7357, 0.9564], ["O", 0.753, 0.8468, 0.5723], ["Mg", 0.4016, 0.7722, 0.7], ["O", 0.1168, 0.0736, 0.4421], ["Mg", 0.1011, 0.275, 0.4503], ["O", 0.9139, 0.7428, 0.224], ["Mg", 0.1683, 0.3412, 0.705], ["Mg", 0.0453, 0.8414, 0.1955], ["Mg", 0.3771, 0.5994, 0.0838], ["Sc", 0.2114, 0.2678, 0.2166], ["O", 0.7534, 0.7481, 0.7898], ["O", 0.2225, 0.1006, 0.171], ["O", 0.0479, 0.2378, 0.2826], ["O", 0.1253, 0.8311, 0.0458], ["O", 0.1439, 0.0184, 0.6932], ["Mg", 0.2397, 0.0097, 0.3177], ["Mg", 0.6655, 0.0365, 0.0793], ["O", 0.3741, 0.2382, 0.3172], ["O", 0.0448, 0.1017, 0.941], ["Mg", 0.5164, 0.077, 0.8098], ["Mg", 0.9041, 0.3231, 0.7118], ["O", 0.3644, 0.0093, 0.4557], ["O", 0.0039, 0.0019, 0.1668], ["O", 0.4253, 0.7481, 0.3164], ["Mg", 0.4955, 0.5132, 0.559], ["Mg", 0.4993, 0.6078, 0.8488], ["Sc", 0.7243, 0.484, 0.385], ["Mg", 0.5202, 0.8533, 0.219], ["Mg", 0.5077, 0.8692, 0.9748], ["Mg", 0.7499, 0.7611, 0.2211], ["O", 0.3588, 0.5275, 0.448], ["O", 0.5981, 0.6, 0.4473], ["O", 0.0243, 0.8389, 0.5621], ["O", 0.6495, 0.8488, 0.0784], ["Mg", 0.1318, 0.5239, 0.0906], ["O", 0.6367, 0.0116, 0.7184], ["O", 0.2427, 0.6112, 0.1854], ["Mg", 0.0665, 0.2816, 0.9563], ["Mg", 0.6744, 0.3184, 0.7056], ["O", 0.5991, 0.103, 0.2301], ["Mg", 0.3718, 0.0797, 0.0812], ["Mg", 0.0394, 0.5229, 0.7973], ["O", 0.7931, 0.1987, 0.6659], ["O", 0.8179, 0.3306, 0.3257], ["Sc", 0.004, 0.0093, 0.562], ["Mg", 0.8764, 0.597, 0.124], ["O", 0.8691, 0.6565, 0.9698], ["O", 0.6599, 0.8602, 0.3239], ["O", 0.7272, 0.5859, 0.2024], ["O", 0.4224, 0.5962, 0.6898], ["O", 0.7018, 0.3749, 0.5405], ["O", 0.5096, 0.8386, 0.5737], ["O", 0.1777, 0.3566, 0.0626], ["O", 0.8657, 0.0732, 0.4513], ["O", 0.4086, 0.2604, 0.0668], ["Mg", 0.1536, 0.8284, 0.6958], ["Mg", 0.6366, 0.8365, 0.7093], ["Mg", 0.4768, 0.5869, 0.33], ["O", 0.9788, 0.3443, 0.5536], ["Mg", 0.976, 0.0881, 0.3121], ["O", 0.2298, 0.2589, 0.5701], ["Sc", 0.8858, 0.7814, 0.6816], ["O", 0.6142, 0.1002, 0.4738], ["O", 0.099, 0.6082, 0.439], ["O", 0.2833, 0.0049, 0.9506], ["O", 0.527, 0.051, 0.9796], ["O", 0.6594, 0.3291, 0.0692], ["Mg", 0.4703, 0.3379, 0.211], ["Mg", 0.4577, 0.0904, 0.3242], ["O", 0.0327, 0.3477, 0.8069], ["Mg", 0.1347, 0.7747, 0.4561], ["Mg", 0.7883, 0.3087, 0.9631], ["Mg", 0.0239, 0.7316, 0.946], ["Mg", 0.5463, 0.2418, 0.9779], ["Mg", 0.755, 0.0298, 0.5864], ["Mg", 0.9756, 0.5265, 0.5465], ["Mg", 0.8355, 0.2715, 0.4907], ["Mg", 0.255, 0.5926, 0.8321], ["O", 0.774, 0.1154, 0.9585]]}, "run_times": ["r²SCAN and HSE06 on the channel's crystal in our DFT code (4 atoms): 11 s on 16 vCPUs (Intel Xeon).", "melt, quench and vibrations of the glass with PET-MAD, 6 runs (127 atoms): 2,487 to 2,578 s each on 4 vCPUs (AMD EPYC).", "r²SCAN relaxation of the glass in our DFT code, 6 runs (127 atoms): 144 to 797 s each on 16 vCPUs (AMD EPYC).", "levels of the glass in our DFT code, once with HSE06 and twice with dielectric-dependent PBE0, 6 runs (127 atoms): 471 to 939 s each on 16 vCPUs (AMD EPYC, Intel Xeon).", "melt and quench of the insulator on the channel with PET-MAD, 10 runs (310 atoms): 1,018 to 2,305 s each on 16 vCPUs (AMD EPYC, Intel Xeon).", "r²SCAN relaxation of the stack in our DFT code, 10 runs (400 atoms): 310 to 557 s each on 16 vCPUs (AMD EPYC, Intel Xeon)."]}